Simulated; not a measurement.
{"title": "Electromigration: the electrons' wind on dissolved Pt as it jumps into a vacancy of Ru", "method": "Plane-wave PAW DFT, at 570 eV with a Fermi–Dirac smearing of 0.1 eV and no spin–orbit coupling, in a cell of 72 sites at the cold lattice. r²SCAN relaxed this named jump's ends, from shaken starts, and its path, by a nudged elastic band of five images, and searched its start and top for lower electronic states. Other routes through the crystal weren't searched here. On a spline through that band, and with no further relaxation, 9 images (half of them by symmetry) gave self-consistent Hamiltonians on 6×6×6 k-points, which the program projected on s, p and d orbitals on 2×2×2. The highest energy is that of a parabola through the top three. The wind is from our own script, and not from that program. It sets each Hamiltonian into the infinite crystal, solves for the scattered waves at the Fermi level (broadened by 0.06 eV) to all orders, fills them as a current would with one relaxation time for all, and sums their work on the atom and its yielding neighbours. Between images it interpolates the Hamiltonians by a cubic, and takes more points of that wherever the force peaks. PBEsol, RPBE and LAK take the same path, scaled to each one's own volume of the crystal, and start from the same spin state. This is a jump in the bulk, whereas atoms in a thin line mostly move along its boundaries and faces. LAK's energies aren't given.", "our tests": "From cells of 64 sites to ones of 108 or 125, r²SCAN's K changed by 1 to 11% for the own atoms of Al, Cu and Mo, by 9 µΩ·cm (over half of a value near zero) for Rh's, and by 40% for Ni in NiAl. From about 100 sites to twice as many, it changed by 7% for that jump and by 4% for one of Al in CuAl2. Twice as many images changed it by 2% or less for Mn in Cu and Nb in Al3Nb, by 3 and 12 µΩ·cm (17% and nearly all, of values near zero) for Ir in IrAl and Rh in RhSi, and by 6 to 48% for Co in Cu, Rh, Ir, W and Co2Si, whose electronic state seems to switch on the way. A band of 11 images changed it by at most 5% in five crooked jumps, and twice the broadening raised Mo's by 11%. On unrelaxed jumps in PBEsol, a rough second route through the program's own linear response gave the force at the top within about 15% in Cu and Al and 35% in Mo. The single relaxation time is untested, and matters most where electrons and holes nearly cancel.", "lab check": "This method missed its lab check. Against 14 firmly measured effective charges times resistivities, nearly all in noble or simple metals, the main method had the wrong sign in 1 (sodium, whose cold cell distorted), and erred by a factor of 1.7 on average, with a wrong sign counted as tenfold. Against 14 less certain ones it had the wrong sign in 4, and the factor was 3.3. In transition metals its sign was wrong in 3 of 4. Most measurements include the direct force, and laboratories differ severalfold. We found none for Ru, Mo, Rh, Ir, W or a compound.", "host": {"formula": "Ru", "structure": "hcp", "space group": "P6_3/mmc (194)", "a, b and c in r²SCAN, Å": [2.705, 2.705, 4.264]}, "jump": {"sites": "from the Ru site to another", "length, Å": 2.64, "in units of a, b and c": [0.33, 0.67, 0.5], "its path, in r²SCAN": "With its copies this jump leads through the whole crystal."}, "result": {"about": "K is the current's work over the whole jump, divided by the jump's length, the charge e and the current density. It's negative where the atom is pushed along the electrons' flow, towards the anode, and K over the metal's resistivity is the wind's part of this jump's effective charge Z*. The field's direct force isn't in it. An element's measured Z* combines all the jumps that carry it through the crystal, and a solute's also has the flow of vacancies around it.", "the wind's coefficient K, in µΩ·cm, for a current along the jump": {"r²SCAN": 25, "PBEsol": 26, "RPBE": 28, "LAK": 29}, "K with the Fermi level 0.05 eV lower and higher, in r²SCAN": [29, 21], "direction": "As calculated, with the current along the jump, the wind pushes it against the electrons' flow in each method, and their range is 15% of their mean. K's real sign may be the opposite, since this method often had the wrong sign against the few, uncertain measurements in transition metals.", "K for other currents, over the jump's length in their direction, in r²SCAN": {"along c": 13, "across c": 49}, "the size of its mean force at 10 MA/cm², in r²SCAN, eV/µm": 0.025, "the highest energy over the start, with no current, eV": {"r²SCAN": 2.3, "PBEsol": 2.41, "RPBE": 2.11}, "rates": {"about": "The common logarithm of (kT/h) exp(−E/kT), per second, for this jump once the vacancy is there, with the highest energy as E. The prefactor is assumed, so it may be a power of ten or two off. In our tests, larger cells changed such barriers by up to 7%, or by up to about 2.5 powers of ten at 105 °C.", "105 °C": {"r²SCAN": -17.8, "PBEsol": -19.2, "RPBE": -15.2}, "400 °C": {"r²SCAN": -4.1, "PBEsol": -4.9, "RPBE": -2.7}}}, "along the path, in r²SCAN": {"the atom's progress along the jump at each image, Å": [0.05, 0.34, 0.65, 0.98, 1.32, 1.66, 1.99, 2.31, 2.59], "energy at each image, eV": [0.0, 0.33, 1.12, 1.96, 2.3, 1.96, 1.12, 0.33, 0.0], "K in each stretch between images, µΩ·cm": [-91, 1, 111, 63, 63, 112, 1, -90], "its nearest atoms in r²SCAN, Å": {"at the start": ["2 Ru at 2.65", "3 Ru at 2.67", "4 Ru at 2.71", "2 Ru at 2.75"], "at the top": ["4 Ru at 2.50", "4 Ru at 2.94"]}, "the whole defect's resistivity, µΩ·cm per at.%": {"by our script, with Ziman's formula, along the jump": {"at the start": 7.33, "at the middle image": 13.3}, "at the start, as a mean over directions": {"by that formula": 7.72, "by the program's own solver, in r²SCAN": 7.46}}}, "series": ["The electrons' wind on dissolved Pt in conductors for wiring", "The electrons' wind on atoms that jump 2.64 Å into a vacancy of Ru"], "structures, in r²SCAN": {"crystal": {"primitive vectors, Å": [[2.7045, 0.0, 0.0], [-1.3523, 2.3422, 0.0], [0.0, 0.0, 4.2635]], "atoms, Å": ["Ru 0 1.5615 1.0659", "Ru 1.3523 0.7807 3.1976"], "supercell, in primitive vectors": [[2, 4, 0], [-4, -2, 0], [0, 0, 3]]}, "the jump's two sites, Å": [[0.0, 1.5615, 1.0659], [0.0, 3.1229, 3.1976]], "the atom and its nearest at the start, from its first site": ["Pt 0 0.033 0.042", "Ru -1.364 -0.78 2.162", "Ru 1.364 -0.78 2.162", "Ru 0 1.569 -2.142", "Ru 1.33 2.353 0.006", "Ru -1.33 2.353 0.007", "Ru -1.359 -0.783 -2.154", "Ru 1.359 -0.783 -2.155", "Ru -2.712 0.004 0.016", "Ru 2.712 0.004 0.016", "Ru 1.361 -2.355 -0.001", "Ru -1.361 -2.355 -0.001", "Ru 2.693 1.563 2.135", "Ru -2.693 1.563 2.135", "Ru 2.701 1.562 -2.123", "Ru -2.701 1.562 -2.123", "Ru 0 -3.124 2.136", "Ru 0 -3.125 -2.127", "Ru 0 0.037 4.261", "Ru 0 0.001 -4.265"], "the atom and its nearest at the top, from its first site": ["Pt 0 0.781 1.066", "Ru 1.44 2.46 -0.103", "Ru -1.44 -0.898 2.235", "Ru 1.44 -0.898 2.235", "Ru -1.44 2.46 -0.103", "Ru 2.64 1.538 2.124", "Ru -2.64 0.023 0.008", "Ru -2.64 1.538 2.124", "Ru 2.64 0.023 0.008", "Ru 0 0.012 4.241", "Ru 0 1.549 -2.109", "Ru 1.354 -2.338 -0.001", "Ru -1.354 3.899 2.133", "Ru 1.354 3.899 2.133", "Ru -1.354 -2.337 -0.001", "Ru 1.32 2.319 4.265", "Ru -1.32 -0.758 -2.134", "Ru 1.32 -0.758 -2.134", "Ru -1.32 2.319 4.265", "Ru 0 -3.129 2.127", "Ru 0 4.691 0.005"]}, "run_times": ["r²SCAN relaxation of the perfect crystal (2 atoms): 9 s on 8 vCPUs (AMD EPYC).", "r²SCAN relaxations and nudged elastic band in the DFT code (71 atoms): 3,262 s on 16 vCPUs (AMD EPYC).", "r²SCAN single points along a jump, with their models in local orbitals, in the DFT code (71 atoms): 4,871 s on 16 vCPUs (Intel Xeon).", "PBEsol stresses of the perfect crystal, for its volume, in the DFT code (2 atoms): 14 s on 8 vCPUs (AMD EPYC).", "PBEsol single points along a jump, with their models in local orbitals, in the DFT code (71 atoms): 2,089 s on 16 vCPUs (Intel Xeon 6975P-C).", "RPBE stresses of the perfect crystal, for its volume, in the DFT code (2 atoms): 15 s on 8 vCPUs (AMD EPYC).", "RPBE single points along a jump, with their models in local orbitals, in the DFT code (71 atoms): 1,976 s on 16 vCPUs (Intel Xeon).", "LAK stresses of the perfect crystal, for its volume, in the DFT code (2 atoms): 19 s on 8 vCPUs (AMD EPYC).", "LAK single points along a jump, with their models in local orbitals, in the DFT code (71 atoms): 1,869 s on 16 vCPUs (AMD EPYC).", "r²SCAN residual resistivity in the DFT code (71 atoms): 607 s on 16 vCPUs (AMD EPYC 9755)."]}